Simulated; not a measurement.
{"formula": "K2EuBr4", "space_group": "Pbam", "property": "band gap", "method": {"name": "HSE06, without phonons or spin–orbit coupling", "program": "our DFT code", "known_error": "In our tests on three rock-salt chalcogenides of divalent europium, HSE06's gap was 1 to 1.5 eV narrower than the measured one, and we have no test on its other compounds."}, "notes": ["With divalent europium this gap depends on the code: VASP's is usually about 0.3 eV narrower than our DFT code's.", "HSE06 with spin–orbit coupling isn't set up here for magnets.", "The remaining notes are on the crystal's structure and ground state.", "r²SCAN can make the volume of a compound of divalent Eu 5% too small.", "r²SCAN puts europium's filled 4f states too high, so the real gap may be much wider than r²SCAN's.", "r²SCAN+rVV10 can choose the wrong magnetic order, or give one to a crystal that really has none."], "caution": "The crystal's structure or ground state is in some doubt; see the notes after the results.", "values": {"band_gap_eV": 3.23, "gap_type": "direct", "valence_top_at": "Γ", "conduction_bottom_at": "Γ", "least_direct_gap_eV": 3.23, "band_gap_with_spin_orbit_eV": null}, "structure": {"cell": {"a": 8.111, "b": 13.226, "c": 4.579}, "sites": [["K", "4g", 0.0849, 0.3174, 0], ["Eu", "2b", 0, 0, 0.5], ["Br", "4g", 0.2356, 0.0486, 0], ["Br", "4h", 0.1357, 0.7912, 0.5]], "relaxed_in": "r²SCAN+rVV10", "starting_structure": "a guess, made by putting other elements into another crystal's structure, and relaxing or resizing it with learned potentials"}, "ground_state": {"method": "r²SCAN+rVV10", "program": "our DFT code", "energy_above_hull_meV_per_atom": 16, "band_gap_eV": 1.13, "magnetic_order": "ferromagnetic", "kind_of_order_is_decided_in_this_method": false}, "notes_on_the_results": {"notes": ["Both edges belong to the majority spin.", "The remaining notes are on the crystal's structure and ground state.", "The magnetic order is undecided, since the lowest states are too close to rank with confidence.", "The gap depends on the order: in r²SCAN+rVV10 and on the same k-points, another state, with opposed spins and no net moment, has a gap that is 0.08 eV wider."]}, "run_times": {"this_property": ["Our DFT code, HSE06 single point with band energies (14 atoms, 20 k-points, bands at 7 k-points, spin-polarised): 60 s on 16 vCPUs (Intel Xeon)."]}}